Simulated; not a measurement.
{"fragment": "AlH(N(CH3)3)", "formula": "AlC3H10N", "face": "η₂-CuAl(001)", "about": "Part of a network of reactions for the thermal atomic layer deposition of CuAl on itself. The slab was cut from the crystal at rev-vdW-DF2's lattice (a = 12.064, b = 4.085, c = 6.914 Å), and is 11.3 Å thick, with its lowest 70% of atoms held and Al and Cu outermost. That cell is monoclinic, with β = 124.9°. In rev-vdW-DF2 it had the lowest surface energy of 43 endings of 6 low-index faces that aren't polar, each in its smallest cell, at chemical potentials midway between those of the film's equilibria with its two neighbouring solids. In rev-vdW-DF2's tests of this slab with Cl, CO and an adatom, a finer k-mesh than the energies' moved an energy of adsorption by up to 0.02 eV (1.6%), a wider cell (where the site was the same) by 0.01 eV (1.1%), and more held layers by 0.05 eV (3.6%), where the percentages are of those energies' mean size. The film is taken to be this form of the crystal, though it may grow in another, or be amorphous.", "method": "Plane-wave PAW DFT. rev-vdW-DF2 made the structures and vibrations, from starts that learned potentials proposed, and r²SCAN+rVV10, optB88-vdW and RPBE are single points on those structures. optB88-vdW is close kin to rev-vdW-DF2, so their agreement shows little, and RPBE has no dispersion, so it binds large fragments too weakly. A star marks what is adsorbed. Each fragment is alone in its cell on a clean face, where a film that grows is crowded and rough. Energies are electronic, with no zero-point energy unless they say so. The slab is Al60Cu55, with its lowest 80 atoms held, in a cell of 1.23 nm² by 30 Å, with a dipole correction. Its k-mesh is 2×2 shifted for structures and 3×3 shifted for energies, which are extrapolated from a Gaussian smearing of 0.2 eV. Each energy had a search for lower electronic states. rev-vdW-DF2's also tested for a magnet, and the other methods have spin only where it found one. Free molecules and solids were relaxed in rev-vdW-DF2 too, in cells and meshes of their own, and each method has one cutoff for them and the slab. Atoms count as bonded within 1.22 times the sum of their covalent radii plus 0.1 Å, and hollows of different stacking aren't told apart. Wavenumbers are with the slab held still, so by the reduced mass the stretch of a bond to one of its atoms is too low, by up to about half where that atom is much the lighter.", "search": "The learned potential PET-MAD relaxed 112 starts, which were made by docking it at random sites. It then tried 96 changes to the lowest. Another learned potential relaxed 144 more starts. DFT relaxed 5 of the proposed structures.", "known_errors": ["Against 9 binding energies of H, O and small molecules on Ru, Rh and Ir, derived from measurements, the mean absolute error was 0.33 eV (29% of the mean size) in rev-vdW-DF2, 0.49 (43%) in r²SCAN+rVV10, 0.33 (29%) in optB88-vdW and 0.29 (25%) in RPBE. In rev-vdW-DF2, all of them were too strong. RPBE's error is mostly that of NH₃ and two alkanes, which it binds too weakly or not at all. In rev-vdW-DF2, 7 differences between them of over 0.2 eV (0.61 on average) were 25% off, and 100% had the right sign. So rev-vdW-DF2 missed our pass mark (0.2 eV and 25%, with differences under 50% off and 85% right in sign). Trends between faces are barely tested. No measured case had a halogen, a precursor or a large ligand, or was on Mo or a compound.", "In all 26 whole reactions that were checked against tabulated enthalpies (of metal halides, carbonyls and RuO₄), all four methods put the way from the gaseous precursor to the film too far uphill, by a mean 1.6 to 1.9 eV a molecule (47% to 57% of the mean size). Their spread doesn't show this error, and how it's shared among the steps is unknown.", "A random 75 early fragments were searched again, about three times as hard and from another seed. In rev-vdW-DF2 that found a state over 0.1 eV lower (3% of a mean formation energy) in 6 of them, by at most 0.8 eV. The larger ones among them had had about 50 to 65 starts on PET-MAD, where later ones have 112."], "first_starts_that_became_something_else_on_PET-MAD": {"Al(N(CH3)3)* + H*": 1}, "formation_energy_eV": {"reaction": "Al(solid) + 3 CH4(g) + NH3(g) → AlH(N(CH3)3)* + 2.5 H2(g)", "rev-vdW-DF2": 1.3, "r²SCAN+rVV10": 1.54, "optB88-vdW": 1.11, "RPBE": 2.66, "range": "1.55 eV, 94% of their mean size (0.43 eV without RPBE)", "signs": "agree"}, "in_rev-vdW-DF2": {"bonded": "Al to 3 Al and 2 Cu; H to 1 Al", "bonds_to_the_slab_Å": {"Al1–Cu(s)": [2.56, 2.75], "Al1–Al(s)": [2.58, 2.58, 2.87], "H15–Al(s)": [1.78]}, "own_bonds_Å": {"Al1–N6": 2.08, "C2–N6": 1.48, "N6–C7": 1.48, "N6–C11": 1.48, "Al1–H15": 1.72}, "bader_charge_e": "not given, as its basins were doubtful", "work_function_eV": {"clean": 4.09, "with_it": 2.75}, "d_band_centre_of_the_bonded_atoms_when_clean_eV": -3.59, "largest_move_of_a_slab_atom_Å": 0.25, "wavenumbers_cm-1": "35 50 56 103 162 167 236 253 261 284 288 332 411 413 485 508 796 983 985 1035 1078 1078 1143 1209 1229 1231 1382 1387 1389 1421 1429 1430 1432 1449 1450 1461 2919 2921 2927 3006 3007 3008 3035 3038 3040", "poses_and_their_eV_above_it_on_the_structures_mesh": [["Al to 3 Al and 2 Cu; H to 1 Al", 0.0], ["Al to 3 Al and 2 Cu; H to 1 Al", 0.08]], "structure_Å": "Al1 0.00 0.00 1.45; C2 -0.84 0.97 4.08; H3 -0.91 0.88 5.18; H4 -0.30 1.89 3.82; H5 -1.85 1.01 3.65; N6 -0.12 -0.20 3.52; C7 -0.86 -1.45 3.83; H8 -0.33 -2.30 3.39; H9 -0.94 -1.58 4.93; H10 -1.86 -1.39 3.39; C11 1.25 -0.27 4.08; H12 1.77 -1.14 3.65; H13 1.21 -0.37 5.18; H14 1.80 0.64 3.82; H15 0.87 1.47 1.64; Cu(s) 0.06 0.10 -1.29; Al(s) 1.27 2.16 0.04; Cu(s) -1.05 -1.78 -0.04; Al(s) -2.15 0.54 0.14; Al(s) 1.51 -1.63 0.14"}, "run_times": ["a search for a fragment's poses with the learned potential PET-MAD (130 atoms): 691 s on 16 vCPUs (Intel Xeon).", "relaxations with a learned potential, and not DFT (130 atoms): 23 s on one shared H100.", "rev-vdW-DF2 relaxation of a slab, 6 runs (115 to 130 atoms): 109 to 452 s each on 16 vCPUs (AMD EPYC, Intel Xeon).", "rev-vdW-DF2 single point on a slab, with a search for lower electronic states, 3 runs (115 to 130 atoms): 36 to 833 s each on 16 vCPUs (AMD EPYC, Intel Xeon).", "r²SCAN+rVV10 single point on a slab, with a search for lower electronic states, 2 runs (115 to 130 atoms): 228 to 451 s each on 16 vCPUs (AMD EPYC, Intel Xeon).", "optB88-vdW single point on a slab, with a search for lower electronic states, 2 runs (115 to 130 atoms): 135 to 214 s each on 16 vCPUs (Intel Xeon).", "RPBE single point on a slab, with a search for lower electronic states, 2 runs (115 to 130 atoms): 75 to 85 s each on 16 vCPUs (AMD EPYC).", "rev-vdW-DF2 force constants of an adsorbate by finite differences in the DFT code, 3 runs (130 atoms): 975 to 2,201 s each on 16 vCPUs (AMD EPYC, Intel Xeon)."]}